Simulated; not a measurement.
{"formula": "PS2F", "space_group": "Pnna", "property": "electric field gradients and quadrupole couplings", "method": {"name": "r²SCAN+rVV10", "program": "dft", "known_error": "In our tests on 74 crystals, 83 quadrupole couplings of various elements lay typically 10% from the measured ones, and within 25% four times in five, though small ones can be far off."}, "notes": ["The gradients are for atoms at rest. Vzz is the tensor's principal value of largest size. A coupling is the size of eQVzz/h, for the isotope's tabulated quadrupole moment Q (Stone, IAEA, INDC(NDS)-0833, 2021).", "The remaining notes are on the crystal's structure and ground state.", "The gap in r²SCAN+rVV10 is typically 20 to 30% too narrow, by our tests."], "caution": "Some of these results are doubtful; see the notes after them.", "structure": {"cell": {"a": 5.874, "b": 6.313, "c": 9.114}, "sites": [["P", "4c", 0.25, 0, 0.0492], ["S", "8e", 0.0529, 0.2242, 0.9507], ["F", "4c", 0.25, 0, 0.2233]], "relaxed_in": "r²SCAN+rVV10", "starting_structure": "a calculated one from the Alexandria database"}, "values": {"sites": {"P": {"Vzz_1e21_V_per_m2": -4.59, "asymmetry": 0.83}, "S": {"Vzz_1e21_V_per_m2": 17.4, "asymmetry": 0.91, "Vzz_axis": "at 24° to its shortest bond (to P)", "isotope": "33S", "quadrupole_coupling_size_MHz": 29.3, "highest_NQR_line_MHz": 16.5}, "F": {"Vzz_1e21_V_per_m2": 18.9, "asymmetry": 0.23}}}, "ground_state": {"method": "r²SCAN+rVV10", "program": "dft", "energy_above_hull_meV_per_atom": 112, "magnetic_order": "none"}, "notes_on_the_results": {"notes": ["By Löwdin's projections, S's p orbital along the axis of Vzz holds 1.13 electrons, and the two across it 1.63 each on average. These counts move charge from anions to cations, so they compare only between sites with like neighbours, and to about 0.03 electron. In our tests such counts followed large changes of a gradient, but not always those of about 10%.", "Where the asymmetry is near 1, Vzz's sign and axis say little.", "The remaining notes are on the crystal's structure and ground state.", "The crystal's relaxation began in space group P2_1/c with 16 atoms in the primitive cell, and ended within 0.03 Å of the higher symmetry of space group Pnna."]}, "run_times": {"this_property": ["r²SCAN+rVV10 single point with electric field gradients (16 atoms, 120 k-points): 8 s on 16 vCPUs (AMD EPYC).", "r²SCAN+rVV10 single point (16 atoms, 120 k-points): 11 s on 16 vCPUs (AMD EPYC).", "Together these used 5.1 vCPU-minutes."]}}